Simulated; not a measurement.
{"formula": "BaBiO3", "space_group": "P2_1/c", "property": "point defect", "of": {"defect": "interstitial H"}, "method": {"name": "DD-RSH-CAM supercell at one k-point, with the atoms held where r²SCAN left them after a search in PBEsol, and corrected for its size", "program": "VASP 6.6.1, with our DFT code for the band gap and the permittivities, and pydefect 0.10.1 for the correction", "known_error": "Hydrogen's levels were 0.13 eV from measured ones on average in eight semiconductors."}, "notes": ["Charges from +1 to −1 were calculated, in a supercell of 80 atoms whose images lie 12.3 Å apart. There, at one mean-value k-point, away from Γ, VASP relaxed twelve defect structures with PBEsol, and then, with r²SCAN, the best at each charge that the defect held. A relaxation stops, often at its first step in the second functional, once it is predicted to gain under 4 meV more in the first or 8 meV in the second, and that gain is counted. One that runs out of steps may have up to 50 meV left. The size correction (after Kumagai and Oba) uses a static permittivity of 31 to 39 by axis.", "Only its likeliest places were calculated, so a lower one may have been missed. Only the nearest neighbours are listed, so longer bonds may be left out.", "In our tests on nine oxides of Zn, Cd or main-group metals, DD-RSH-CAM's gap was always wider than the measured one, by 0.7 eV on average. So this gap may be too wide, and levels may lie nearer one edge or both than is given."], "caution": "Some of these results are doubtful; see the notes after them.", "values": {"host_band_gap_eV": 0.89, "stable_charges": [1, 0], "further_charges_may_be_stable": true, "transition_levels": [{"charges": "+1/0", "above_valence_band_eV": null, "below_conduction_band_eV": null}]}, "structure": {"cell": {"a": 6.2, "b": 6.154, "c": 10.645, "beta": 125.31}, "sites": [["Ba", "4e", 0.243, 0.0103, 0.7491], ["Bi", "2a", 0, 0, 0], ["Bi", "2d", 0.5, 0, 0.5], ["O", "4e", 0.1871, 0.2455, 0.461], ["O", "4e", 0.2127, 0.7295, 0.4616], ["O", "4e", 0.3103, 0.0071, 0.2395]], "relaxed_in": "r²SCAN", "starting_structure": "a measured one from the Crystallography Open Database"}, "ground_state": {"method": "r²SCAN", "program": "our DFT code", "energy_above_hull_meV_per_atom": 0, "magnetic_order": "none"}, "notes_on_the_results": {"notes": ["VASP then ran DD-RSH-CAM on three of the defect's structures and on the perfect cell, with the atoms held. Those are the states that were stable in r²SCAN or might become so, and the hybrid hasn't tested any other charge. The valence-band top is the perfect cell's highest level, moved by r²SCAN's step from its k-point to the true top, and the gap of 0.9 eV is DD-RSH-CAM's by our DFT code. These values leave out spin–orbit coupling, which narrows the ground state's gap by 0.08 eV. DD-RSH-CAM's share of exact exchange falls from 100% at short range to 12% at long range, which is the inverse of the crystal's electronic permittivity, and is half way between at 0.4 Å.", "As the Fermi level rises through the gap, the defect's charge goes from +1 to 0. (+1/0) isn't settled: at a charge of 0, not every starting structure settled in the search for a distortion that traps its electron. It isn't known whether the defect can turn negative.", "Counting from the valence-band top, the study from r²SCAN's energies, in HSE06's gap of 0.7 eV, has (+1/0) not settled.", "At a charge of +1, it has 1 O at 1.00 Å.", "These further numbers aren't settled. By DD-RSH-CAM's own states, at +1, 0 and −1, (+1/0) lies 0.09 eV inside the conduction band.", "The remaining notes are on the crystal's structure and ground state.", "In r²SCAN, a gap as narrow as this crystal's is often half the real one, or less."]}, "run_times": {"this_property": ["Our DFT code, r²SCAN DFPT permittivity and Born charges with their ground state (20 atoms, 72 k-points, 384-point k-mesh for the density and further k-points of its own for the field's response): 3.6 min on 16 vCPUs (AMD EPYC).", "Our DFT code, RPA@r²SCAN dielectric matrix at one q-point with its ground state (20 atoms, 2 k-points, 1,383 empty bands, 150 eV screening cutoff): 38 s on 16 vCPUs (AMD EPYC).", "Our DFT code, DD-RSH-CAM single point (20 atoms, 48 k-points): 4.1 min on 16 vCPUs (AMD EPYC).", "Our DFT code, DD-RSH-CAM's screened stand-in single point with band energies, 2 runs (20 atoms, 48 k-points): 4.0 min (bands at 1 k-point) and 6.4 min (bands at 7 k-points) on 16 vCPUs (AMD EPYC).", "Our DFT code, r²SCAN single point (20 atoms, 36 k-points): 12 s on 4 vCPUs (AMD EPYC).", "Our DFT code, r²SCAN single point (20 atoms, 108 k-points): 12 s on 16 vCPUs (AMD EPYC).", "Our DFT code, HSE06 single point with band energies (20 atoms, 48 k-points, bands at 7 k-points): 5.0 min on 16 vCPUs (AMD EPYC).", "Our DFT code, r²SCAN single point with band energies (20 atoms, 75 k-points, bands at 4 k-points): 9 s on 16 vCPUs (AMD EPYC).", "Our DFT code, r²SCAN DFPT Γ-point phonons, permittivity and Born charges with their ground state (20 atoms, 72 k-points, 384-point k-mesh for the density and further k-points of its own for the field's response): 4.7 min on 16 vCPUs (AMD EPYC).", "pydefect, finite-size charge corrections, 14 runs: 2 to 3 s each on 4 vCPUs (Intel Xeon), summing to 30 s.", "Its runs, timed or not, include those on the perfect crystal, and the semilocal search for the defect's structures."]}}